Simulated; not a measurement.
{"formula": "Hf4Ni2S", "space_group": "C2/m", "property": "plasma frequency and Fermi velocity", "method": {"name": "r²SCAN", "program": "The DFT code and BoltzTraP2 26.3.1", "known_error": "In our tests on 28 metals, its plasma frequencies missed the measured ones by 13% in the median and were mostly too high, most of all in the magnets Fe and FeSn, at 1.7 and 2.6 times the measured."}, "notes": ["BoltzTraP2 interpolated the bands from 1231 irreducible k-points. The sums over the Fermi surface are at 300 K, without spin–orbit coupling. The plasma frequency is Drude's, unscreened. All electrons are taken to have one mean free path λ, which isn't calculated. Correlations that make electrons heavier are left out."], "values": {"plasma_frequency_eV": 3.31, "rms_fermi_velocity_1e5_m_per_s": 3.59, "resistivity_times_mean_free_path_1e-16_ohm_m2": 17.3, "lowest_plasma_frequency_eV": 2.37, "highest_plasma_frequency_eV": 4.24, "resistivity_times_mean_free_path_along_best_axis_1e-16_ohm_m2": 11.5, "resistivity_times_mean_free_path_along_worst_axis_1e-16_ohm_m2": 29.7}, "structure": {"cell": {"a": 11.384, "b": 3.421, "c": 7.753, "beta": 125.25}, "sites": [["Hf", "4i", 0.0934, 0, 0.3885], ["Hf", "4i", 0.3123, 0, 0.9019], ["Ni", "4i", 0.3834, 0, 0.3275], ["S", "2a", 0, 0, 0]], "relaxed_in": "r²SCAN", "starting_structure": "a calculated one from the Alexandria database"}, "ground_state": {"method": "r²SCAN", "program": "dft", "energy_above_hull_meV_per_atom": 66, "magnetic_order": "none"}, "notes_on_the_results": {"notes": ["The plasma frequency is 4.24 eV along b, 3.03 at 2° from c and 2.37 at 2° from the normal to the bc plane, with a root mean square of 3.31. On their own k-mesh, these sums have 0.57 states per eV and atom at the Fermi level.", "The resistivity times λ is 11.5 × 10⁻¹⁶ Ω m² along b, 18.7 at 2° from c and 29.7 at 2° from the normal to the bc plane, with a harmonic mean of 17.3."]}, "run_times": {"this_property": ["r²SCAN single point with band energies, 5 runs (7 atoms, 375 k-points): from 7 s (bands at 448 k-points) to 27 s (bands at 1,231 k-points) on 16 vCPUs, summing to 95 s.", "BoltzTraP2, band interpolation and Boltzmann transport, 3 runs (7 atoms, 6 bands): from 4 s (182 irreducible k-points) to 9 s (1,231 irreducible k-points) on 4 vCPUs (AMD EPYC), summing to 18 s.", "Together these used 27 vCPU-minutes."]}}